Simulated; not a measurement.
{"material": "amorphous Lu₀.₈B₀.₂O₁.₅ on GaN", "family": "amorphous insulators on GaN and silicon carbide", "design": {"channel": "GaN", "host": "Lu", "guest": "B", "share": 0.2, "nitrogen": 0}, "what": "one cell of amorphous Lu₀.₈B₀.₂O₁.₅", "formula": "Lu32B8O60", "method": "Quenched from the melt with the learned potential PET-MAD, which also gave the vibrations, and relaxed with its cell in r²SCAN (our DFT code). The gap with vibrations is from one snapshot, so its difference from the gap at rest is noisy. A gap is at Γ. It passes over one filled level for every 20 anions, and up to as many empty ones that are spread over fewer than ten atoms. The optical permittivity is from r²SCAN in VASP.", "check_against_measurements": {"summary": "Barriers for holes were compared with 18 photoemission values from three groups, mostly of simple oxides on GaN. A change of insulator within one group's values was 0.63 eV off, against 1.03 eV for predicting no change, but among the metal oxides alone it was hardly better than predicting no change. Barriers for electrons failed the same check (1.6 eV off, no better than no change), and oxynitrides, the interface's own dipole and the other properties are unchecked.", "properties": {"barrier for holes": {"bar": "missed, with an error in a change of 0.63 eV, where 0.5 was allowed and predicting no change gives 1.03", "least_change_taken_as_resolved": "0.65 eV"}}, "failed": {"barrier for electrons": "an error in a change of 1.63 eV, against a bar of 0.50 and 1.60 for predicting no change"}}, "known_limit": "Against 12 measured cases on GaN and SiC, ten of this method's conduction edges were within about 0.8 eV, as often high as low. MgO's was about 3 eV too low, and that of an oxide of Al and Ti 1.5 eV too high. So a change in the barrier for electrons between insulators was no better than predicting none.", "caveats": ["By our own rule, a cell is partly crystallised if its cations' strongest Bragg peak is over half a perfect crystal's. Glassy ones have 0.15 to 0.4 of it, and some lie between.", "The hybrid's gaps of these glasses can miss those of real films by about 2 eV either way. Silica's is 9.9 eV against a measured 8.9 (Afanas'ev and Stesmans, 2000), and MgO's barriers on GaN are 2.3 eV for holes and 0.1 for electrons, against a measured 1.2 and 2.8 (Supardan and colleagues, 2019)."], "quench_ps": 14.4, "partly_crystallised": false, "density_g_cm3": 8.329, "optical_permittivity_zz": 3.414, "gap_ev": {"r2scan": 4.093, "hse06": 5.242, "dielectric_dependent_pbe0": 6.382, "dielectric_dependent_pbe0_with_vibrations": 6.194}, "cations": {"B": {"anions_around": 3.0, "median_bond_angstrom": 1.372}, "Lu": {"anions_around": 6.406, "median_bond_angstrom": 2.236}}, "largest_force_left_ev_angstrom": 0.021, "structure_from_learned_potential": {"lattice_angstrom": [[10.928, 0.0, 0.0], [0.0, 10.928, 0.0], [0.0, 0.0, 10.928]], "sites_fractional": [["B", 0.2628, 0.637, 0.4419], ["Lu", 0.2965, 0.1799, 0.4836], ["B", 0.6523, 0.9039, 0.4763], ["Lu", 0.5005, 0.6053, 0.8412], ["Lu", 0.6302, 0.5869, 0.2715], ["O", 0.97, 0.0911, 0.9544], ["O", 0.8288, 0.5776, 0.3644], ["Lu", 0.5041, 0.2933, 0.7219], ["O", 0.42, 0.5552, 0.6628], ["O", 0.8806, 0.276, 0.7504], ["O", 0.1738, 0.9697, 0.7659], ["O", 0.0446, 0.9478, 0.4069], ["O", 0.1398, 0.2797, 0.0579], ["Lu", 0.6747, 0.2537, 0.4794], ["O", 0.1725, 0.7621, 0.8822], ["O", 0.6535, 0.6673, 0.4491], ["O", 0.0392, 0.8137, 0.0746], ["O", 0.866, 0.2221, 0.4835], ["Lu", 0.8037, 0.7874, 0.707], ["O", 0.7399, 0.9477, 0.4035], ["Lu", 0.9742, 0.3277, 0.9297], ["O", 0.9232, 0.7216, 0.8523], ["B", 0.3499, 0.5727, 0.1927], ["O", 0.5616, 0.7823, 0.2365], ["Lu", 0.2581, 0.3978, 0.9509], ["O", 0.4163, 0.8291, 0.6944], ["Lu", 0.0047, 0.3115, 0.5965], ["Lu", 0.2251, 0.1604, 0.7838], ["O", 0.6363, 0.1412, 0.6514], ["O", 0.3592, 0.3596, 0.5904], ["O", 0.9273, 0.9738, 0.1717], ["O", 0.025, 0.407, 0.417], ["O", 0.1676, 0.655, 0.3658], ["Lu", 0.0242, 0.9005, 0.8811], ["O", 0.6617, 0.874, 0.5973], ["Lu", 0.6685, 0.372, 0.009], ["Lu", 0.5939, 0.0322, 0.2817], ["Lu", 0.7874, 0.1087, 0.7716], ["O", 0.5266, 0.9137, 0.4442], ["O", 0.6406, 0.3862, 0.6065], ["Lu", 0.8616, 0.3611, 0.2842], ["O", 0.1323, 0.1613, 0.593], ["O", 0.2827, 0.2829, 0.3217], ["O", 0.0112, 0.1999, 0.2536], ["O", 0.6833, 0.5848, 0.0804], ["Lu", 0.129, 0.3729, 0.2447], ["Lu", 0.5007, 0.998, 0.6365], ["Lu", 0.1156, 0.0893, 0.1105], ["O", 0.3754, 0.1345, 0.6608], ["O", 0.2676, 0.0409, 0.973], ["Lu", 0.4667, 0.3248, 0.2779], ["O", 0.6457, 0.9962, 0.0921], ["O", 0.4444, 0.5247, 0.258], ["Lu", 0.4592, 0.1113, 0.0184], ["O", 0.6924, 0.1873, 0.9243], ["O", 0.5151, 0.2795, 0.1029], ["O", 0.1898, 0.9496, 0.2416], ["O", 0.1337, 0.3348, 0.8017], ["O", 0.2557, 0.9738, 0.4468], ["Lu", 0.071, 0.6173, 0.7717], ["Lu", 0.7634, 0.4721, 0.727], ["Lu", 0.3745, 0.8517, 0.2882], ["O", 0.5062, 0.1758, 0.4081], ["O", 0.3667, 0.7059, 0.44], ["O", 0.8405, 0.7738, 0.1403], ["O", 0.6604, 0.6485, 0.7233], ["B", 0.581, 0.9026, 0.8714], ["Lu", 0.656, 0.8017, 0.08], ["Lu", 0.5121, 0.7104, 0.5741], ["Lu", 0.8901, 0.5958, 0.0395], ["O", 0.746, 0.1584, 0.2708], ["O", 0.3355, 0.6955, 0.1676], ["O", 0.8353, 0.3068, 0.0911], ["O", 0.9217, 0.9548, 0.7119], ["O", 0.5821, 0.432, 0.8453], ["O", 0.9547, 0.5066, 0.6508], ["O", 0.3777, 0.258, 0.8787], ["O", 0.0838, 0.7371, 0.6181], ["O", 0.703, 0.9073, 0.8496], ["Lu", 0.011, 0.5992, 0.4727], ["B", 0.1613, 0.9586, 0.361], ["B", 0.7775, 0.6548, 0.4493], ["Lu", 0.0912, 0.9287, 0.5969], ["O", 0.5246, 0.7996, 0.9254], ["O", 0.424, 0.0196, 0.1923], ["O", 0.8291, 0.4644, 0.91], ["O", 0.9736, 0.4898, 0.1787], ["O", 0.8519, 0.7154, 0.5272], ["O", 0.6587, 0.3917, 0.3215], ["Lu", 0.9008, 0.0718, 0.3592], ["B", 0.9365, 0.8538, 0.1361], ["O", 0.3294, 0.5782, 0.923], ["B", 0.3447, 0.4823, 0.593], ["Lu", 0.1811, 0.6625, 0.0475], ["Lu", 0.3221, 0.8794, 0.8568], ["Lu", 0.8022, 0.1156, 0.0792], ["O", 0.2623, 0.4934, 0.145], ["O", 0.251, 0.5364, 0.5246], ["O", 0.5033, 0.9994, 0.8478], ["O", 0.0732, 0.5257, 0.9535]]}, "structure_after_r2scan": {"lattice_angstrom": [[11.096, 0.206, 0.548], [0.206, 10.31, -0.238], [0.548, -0.238, 11.619]], "sites_fractional": [["B", 0.3208, 0.6204, 0.4625], ["Lu", 0.3223, 0.1548, 0.4803], ["B", 0.6743, 0.9066, 0.468], ["Lu", 0.4841, 0.6354, 0.8436], ["Lu", 0.6043, 0.5983, 0.2891], ["O", 0.9661, 0.0997, 0.9781], ["O", 0.8208, 0.571, 0.2963], ["Lu", 0.4974, 0.3286, 0.7438], ["O", 0.4142, 0.5231, 0.6886], ["O", 0.869, 0.2823, 0.7227], ["O", 0.1475, 0.0264, 0.7796], ["O", 0.0297, 0.9715, 0.4317], ["O", 0.2229, 0.2149, 0.0898], ["Lu", 0.6526, 0.2726, 0.4815], ["O", 0.1668, 0.7691, 0.8408], ["O", 0.6877, 0.6727, 0.4421], ["O", 0.0337, 0.8515, 0.0478], ["O", 0.8441, 0.2365, 0.4638], ["Lu", 0.8468, 0.7914, 0.6606], ["O", 0.7408, 0.9198, 0.3655], ["Lu", 0.9278, 0.2903, 0.8996], ["O", 0.9053, 0.7512, 0.8304], ["B", 0.3385, 0.5645, 0.182], ["O", 0.5482, 0.7957, 0.2392], ["Lu", 0.2232, 0.4069, 0.9819], ["O", 0.4543, 0.7875, 0.7161], ["Lu", 0.984, 0.3141, 0.561], ["Lu", 0.2226, 0.2121, 0.7455], ["O", 0.6068, 0.1705, 0.6583], ["O", 0.3445, 0.3293, 0.6167], ["O", 0.9017, 0.9736, 0.1749], ["O", 0.0311, 0.4211, 0.4099], ["O", 0.238, 0.6833, 0.4052], ["Lu", 0.0071, 0.9161, 0.8668], ["O", 0.7241, 0.9218, 0.5722], ["Lu", 0.6446, 0.3849, 0.0167], ["Lu", 0.5891, 0.0113, 0.2814], ["Lu", 0.7614, 0.1126, 0.7471], ["O", 0.5486, 0.9125, 0.4721], ["O", 0.6361, 0.4297, 0.6091], ["Lu", 0.8633, 0.3518, 0.2793], ["O", 0.1335, 0.1862, 0.5834], ["O", 0.2928, 0.2889, 0.355], ["O", 0.0085, 0.1843, 0.2556], ["O", 0.6724, 0.5733, 0.1014], ["Lu", 0.1453, 0.3369, 0.2558], ["Lu", 0.5311, 0.9724, 0.6546], ["Lu", 0.0985, 0.0537, 0.1118], ["O", 0.3535, 0.0568, 0.6552], ["O", 0.2604, 0.9449, 0.0022], ["Lu", 0.4683, 0.317, 0.2753], ["O", 0.6517, 0.9874, 0.0966], ["O", 0.4406, 0.5196, 0.2268], ["Lu", 0.3949, 0.1007, 0.0521], ["O", 0.7373, 0.2061, 0.9159], ["O", 0.5163, 0.2602, 0.099], ["O", 0.1617, 0.9283, 0.2543], ["O", 0.1049, 0.356, 0.8422], ["O", 0.2404, 0.9669, 0.4352], ["Lu", 0.0385, 0.6025, 0.8105], ["Lu", 0.7724, 0.4823, 0.7393], ["Lu", 0.3525, 0.8388, 0.2885], ["O", 0.5082, 0.1722, 0.4084], ["O", 0.4414, 0.6339, 0.4467], ["O", 0.8461, 0.7615, 0.1108], ["O", 0.6967, 0.6644, 0.7036], ["B", 0.5685, 0.9149, 0.8741], ["Lu", 0.6562, 0.7826, 0.0783], ["Lu", 0.5662, 0.6318, 0.5841], ["Lu", 0.8938, 0.5499, 0.082], ["O", 0.7368, 0.1652, 0.2709], ["O", 0.3191, 0.6946, 0.1616], ["O", 0.8107, 0.3374, 0.095], ["O", 0.9198, 0.9868, 0.7094], ["O", 0.5946, 0.4557, 0.8529], ["O", 0.9674, 0.5129, 0.6482], ["O", 0.3514, 0.2778, 0.8641], ["O", 0.0533, 0.7699, 0.6213], ["O", 0.6684, 0.9359, 0.8014], ["Lu", 0.0648, 0.6097, 0.4952], ["B", 0.1407, 0.9576, 0.369], ["B", 0.8071, 0.6452, 0.3995], ["Lu", 0.096, 0.9684, 0.6037], ["O", 0.5525, 0.801, 0.9335], ["O", 0.4083, 0.0238, 0.2199], ["O", 0.8613, 0.4884, 0.9004], ["O", 0.0072, 0.4251, 0.1645], ["O", 0.8941, 0.69, 0.4634], ["O", 0.6237, 0.4028, 0.3473], ["Lu", 0.8824, 0.0578, 0.351], ["B", 0.9247, 0.8575, 0.115], ["O", 0.3315, 0.5779, 0.9374], ["B", 0.3412, 0.4628, 0.6167], ["Lu", 0.2012, 0.7272, 0.021], ["Lu", 0.3026, 0.9124, 0.8153], ["Lu", 0.7864, 0.1227, 0.0858], ["O", 0.2536, 0.4784, 0.1573], ["O", 0.2703, 0.5325, 0.5465], ["O", 0.4729, 0.0057, 0.8765], ["O", 0.0758, 0.5792, 0.9885]]}, "run_times": ["r²SCAN and HSE06 on the channel's crystal in our DFT code (4 atoms): 11 s on 16 vCPUs (Intel Xeon).", "melt, quench and vibrations of the glass with PET-MAD, 6 runs (100 atoms): 1,889 to 2,321 s each on 4 vCPUs (AMD EPYC).", "r²SCAN relaxation of the glass in our DFT code, 6 runs (100 atoms): 210 to 1,220 s each on 16 vCPUs (AMD EPYC, Intel Xeon).", "levels of the glass in our DFT code, once with HSE06 and twice with dielectric-dependent PBE0, 6 runs (100 atoms): 489 to 1,561 s each on 16 vCPUs (Intel Xeon).", "melt and quench of the insulator on the channel with PET-MAD, 10 runs (287 atoms): 916 to 2,690 s each on 16 vCPUs (AMD EPYC, Intel Xeon).", "r²SCAN relaxation of the stack in our DFT code, 10 runs (377 atoms): 403 to 1,045 s each on 16 vCPUs (Intel Xeon)."]}